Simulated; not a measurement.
{"material": "amorphous Zn₅₆Sn₃₄W₁₀ oxide", "nominal_atomic_percent": {"O": 60.63, "Sn": 13.39, "W": 3.94, "Zn": 22.05}, "how_its_cells_were_made": "The learned potential PET-MAD-S 1.6 cooled 6 melts of about 100 atoms (starting temperature 3300 to 3600 K) at 73 to 78 K/ps, with its pressure corrected to DFT's, to 45% of their starting temperature, and then to 300 K in a few ps. VASP, in r²SCAN+rVV10 without spin, then relaxed each glass's atoms and volume at 0 K. Springs kept the hot anions from pairing. So fast a quench leaves more disorder than a real glass has, and the composition may really crystallise or unmix.", "cell": "Number 6 of 6. One cell's values scatter about the glass's.", "atoms_in_the_cell": {"O": 60, "Sn": 13, "W": 4, "Zn": 22}, "structure": {"method": "A learned potential's quench, last relaxed in r²SCAN+rVV10 by our DFT code.", "cubic_cell_side_angstrom": 10.744, "positions_angstrom": {"O": [[8.79, 8.65, 7.83], [1.75, 10.46, 9.14], [8.65, 6.17, 6.64], [5.67, 4.38, 6.57], [7.14, 5.66, 9.12], [6.08, 6.89, 6.81], [3.54, 6.26, 2.28], [7.4, 0.15, 10.7], [3.17, 5.5, 7.5], [4.59, 1.22, 9.09], [5.32, 9.87, 6.72], [9.83, 1.85, 0.9], [5.38, 8.96, 2.0], [8.72, 4.82, 1.3], [3.19, 2.64, 7.31], [0.73, 4.69, 7.12], [0.01, 6.64, 2.02], [0.06, 10.26, 6.62], [1.14, 2.53, 9.49], [1.57, 2.57, 5.02], [8.13, 3.63, 6.1], [10.34, 2.15, 7.13], [1.72, 5.29, 10.34], [8.46, 0.89, 5.8], [9.94, 10.48, 9.72], [6.11, 8.79, 9.24], [1.84, 1.5, 1.28], [0.47, 7.43, 7.07], [3.68, 3.7, 0.71], [6.77, 3.01, 0.68], [4.41, 6.55, 9.68], [0.12, 0.8, 3.82], [8.95, 7.6, 10.46], [8.74, 2.96, 8.97], [10.2, 5.6, 9.17], [5.43, 1.84, 5.63], [3.86, 1.84, 3.25], [0.71, 5.37, 4.45], [4.83, 0.73, 0.94], [1.0, 7.86, 9.53], [6.27, 6.94, 4.1], [6.16, 6.39, 1.09], [5.52, 10.48, 3.87], [3.61, 8.27, 4.75], [2.72, 10.69, 6.03], [3.09, 8.36, 7.68], [8.21, 8.37, 2.15], [7.47, 9.26, 5.27], [3.46, 8.38, 0.48], [2.83, 10.02, 2.7], [5.29, 3.75, 9.07], [6.98, 1.46, 7.89], [6.31, 4.3, 3.71], [8.04, 0.38, 3.01], [3.51, 4.55, 4.64], [8.82, 5.71, 4.18], [1.13, 3.98, 2.24], [10.21, 8.32, 4.53], [9.23, 2.91, 3.2], [10.23, 10.15, 1.67]], "Sn": [[5.04, 2.5, 10.66], [5.38, 7.95, 0.12], [1.45, 6.18, 8.36], [1.71, 3.33, 0.43], [0.04, 9.33, 8.32], [5.21, 2.5, 7.46], [5.21, 5.64, 8.13], [10.09, 4.83, 2.86], [8.67, 6.78, 8.6], [2.32, 4.03, 6.13], [7.06, 5.52, 5.4], [6.8, 8.76, 3.46], [10.25, 6.6, 5.49]], "W": [[8.56, 2.22, 7.02], [9.59, 1.04, 2.56], [4.31, 0.24, 2.59], [3.68, 9.24, 6.24]], "Zn": [[8.7, 1.38, 10.11], [6.83, 8.61, 7.17], [2.3, 5.31, 3.34], [0.68, 0.4, 0.13], [5.38, 5.81, 2.79], [8.08, 6.64, 1.24], [6.56, 0.33, 5.46], [8.65, 9.48, 0.28], [10.18, 8.42, 2.64], [2.46, 1.34, 8.51], [1.72, 2.06, 3.19], [6.17, 10.71, 9.28], [4.86, 3.2, 4.43], [10.58, 3.65, 8.57], [0.05, 6.63, 0.13], [3.46, 5.74, 0.39], [7.51, 3.53, 2.39], [7.76, 4.21, 10.23], [9.33, 9.71, 5.57], [0.87, 1.0, 5.8], [3.44, 8.17, 2.56], [2.76, 8.9, 9.6]]}}, "density": {"method": "The volume that VASP's r²SCAN+rVV10 gave after the learned potential's quench.", "known_error": "It was 4% from the measured density (root mean square) in 45 oxide glasses and dense films.", "g_per_cm3": 6.26}, "thermal_conductivity": {"method": "Calculated by the harmonic theory of Allen and Feldman, in r²SCAN+rVV10 without spin, by our plane-wave PAW DFT code. That relaxed the cell's atoms again at its volume, to 0.003 eV/Å, and found its force constants by perturbation theory, at 500 eV and Γ. They were interpolated to 4×4×4 wavevectors, with the long-ranged forces of the Born charges. A mode's diffusivity sums its couplings to the others by the heat flux, and we gave that sum's delta function a Gaussian's standard deviation of 0.99 meV, which is four spacings of the lower half of the modes. The modes have Bose–Einstein statistics, and the structure is frozen at every temperature. Anharmonicity, the long free paths of sound waves, any electrons' heat and a film's interfaces are left out.", "known_error": "It usually reads low, and it failed its check on films. For about 55 bulk oxide glasses at room temperature, it gave a median 0.8 of the measured value, and 0.65 to 1.1 for eight in ten. About a quarter of those were measured as diffusivities, which we multiplied by our own heat capacities. For 19 oxide and nitride films the median was 0.8 too, but that range was 0.5 to 1.6, and it predicted the changes between one laboratory's films no better than assuming none. In–Zn and In–Ga–Zn oxides read 0.45 to 0.75, and no oxide of Hf or Zr could be checked. Other temperatures are nearly unchecked, and the cold values can be much lower still, as Si₃N₄'s was at 100 K.", "at_300_k_w_per_m_k": 0.736, "along_x_y_and_z_at_300_k_w_per_m_k": [0.672, 0.759, 0.776], "by_temperature_w_per_m_k": {"100 K": 0.434, "150 K": 0.56, "200 K": 0.642, "250 K": 0.697, "300 K": 0.736, "400 K": 0.782, "500 K": 0.807, "600 K": 0.822}}, "dielectric_response": {"method": "Perturbation theory in r²SCAN+rVV10 by our DFT code, on a shifted 2×2×2 mesh, with the ions' part from the harmonic modes at Γ. One soft mode can dominate that part in a cell.", "known_error": "These weren't themselves checked against measurements. In 356 oxide cells both constants were a median 2% above those of a method in VASP, whose static constant erred by about 25% against measured oxides. That one was 1.6 to 1.8 times too high for five of nine films with much La or Zr, and only 0.4 to 0.6 of the four highest measured constants, those of Nb₂O₅, SrTa₂O₆, LaLuO₃ and a bismuth borate.", "electronic_dielectric_constant": 4.18, "static_dielectric_constant": 15.1, "mean_born_charges_e": {"O": -2.0, "Sn": 4.04, "W": 4.79, "Zn": 2.21}}, "run_times": ["r²SCAN+rVV10 relaxation, perturbation theory with a field and Allen–Feldman sums in our DFT code (99 atoms): 663 s on 16 vCPUs (AMD EPYC)."]}